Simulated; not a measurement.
{"material": "amorphous Al₀.₈Ta₀.₂O₁.₇ on monolayer WS₂", "family": "amorphous insulators on monolayer channels", "design": {"channel": "WS2", "host": "Al", "guest": "Ta", "share": 0.2, "nitrogen": 0}, "what": "one cell of amorphous Al₀.₈Ta₀.₂O₁.₇", "formula": "Al35Ta9O75", "method": "Quenched from the melt with the learned potential PET-MAD, which also gave the vibrations, and relaxed with its cell in r²SCAN (our DFT code). The gap with vibrations is from one snapshot, so its difference from the gap at rest is noisy. A gap is at Γ. It passes over one filled level for every 20 anions, and up to as many empty ones that are spread over fewer than ten atoms. The number of empty levels that are passed over is 2 in r²SCAN, 1 in HSE06, and in dielectric-dependent PBE0 1 at rest and 0 in the snapshot. So those four gaps may not all end on the same level. With no empty level passed over in each, and the same filled ones, the gaps would be 4.16, 5.32, 7.03 and 6.81 eV. Our DFT code is version 0.2.0, and VASP is version 6.6.1, in our patched build r10. PET-MAD gives forces in two ways, as the gradient of its energy and by a quicker direct prediction, which needn't agree with it. This cell was quenched with the gradient, and the glasses in the method's own check against measurements with the direct forces. The optical permittivity is from r²SCAN in VASP.", "check_against_measurements": {"summary": "This method failed its check, against 20 barriers for holes by photoemission on MoS₂ and WS₂ of one or more layers. A change of insulator was 1.31 eV off (root mean square), where 0.5 was allowed and predicting no change gives 1.28. The values were 1.0 eV off, and the worst, one each of TiO₂ and ZnO, 2.5 eV. Three changes of channel on silica were 0.95 eV off, against 0.57. Six conduction edges by internal photoemission were from 0.4 eV too low to 1.4 eV too high. These figures are from before hydrogen was tethered to the anions in the melt. The channel's gap, which the barrier for electrons subtracts, is unchecked, as are the density, the permittivity and the bonds.", "properties": {}}, "caveats": ["By our own rule, a cell is partly crystallised if its cations' strongest Bragg peak is over half a perfect crystal's. Glassy ones have 0.15 to 0.4 of it, and some lie between.", "The hybrid's gaps of these glasses can miss those of real films by about 2 eV either way. Silica's is 9.9 eV against a measured 8.9 (Afanas'ev and Stesmans, 2000)."], "quench_ps": 13.8, "partly_crystallised": false, "density_g_cm3": 4.12, "optical_permittivity_zz": 2.913, "gap_ev": {"r2scan": 4.556, "hse06": 5.404, "dielectric_dependent_pbe0": 7.093, "dielectric_dependent_pbe0_with_vibrations": 6.814}, "cations": {"Al": {"anions_around": 4.4, "median_bond_angstrom": 1.805}, "Ta": {"anions_around": 5.556, "median_bond_angstrom": 1.938}}, "largest_force_left_ev_angstrom": 0.028, "structure_from_learned_potential": {"lattice_angstrom": [[11.542, 0.0, 0.0], [0.0, 11.542, 0.0], [0.0, 0.0, 11.542]], "sites_fractional": [["O", 0.9886, 0.9423, 0.0084], ["Al", 0.0158, 0.5003, 0.1882], ["O", 0.222, 0.355, 0.7461], ["O", 0.1551, 0.7564, 0.0565], ["Al", 0.9525, 0.2836, 0.1986], ["O", 0.0072, 0.2284, 0.3446], ["Al", 0.6934, 0.2144, 0.0571], ["O", 0.8173, 0.205, 0.1895], ["O", 0.143, 0.8909, 0.8252], ["Al", 0.479, 0.5269, 0.5936], ["O", 0.8656, 0.3386, 0.804], ["O", 0.9896, 0.1638, 0.7867], ["O", 0.5834, 0.422, 0.5744], ["O", 0.2962, 0.9248, 0.298], ["O", 0.6052, 0.6729, 0.147], ["O", 0.2094, 0.7032, 0.4167], ["O", 0.1971, 0.1446, 0.2398], ["O", 0.1033, 0.3006, 0.9241], ["Al", 0.3282, 0.3867, 0.4645], ["Al", 0.0857, 0.8075, 0.683], ["O", 0.3641, 0.0592, 0.4918], ["O", 0.5514, 0.6611, 0.6283], ["O", 0.1723, 0.6832, 0.7236], ["O", 0.7172, 0.7668, 0.5139], ["O", 0.0939, 0.3647, 0.1665], ["Al", 0.8005, 0.7132, 0.8892], ["Ta", 0.5211, 0.9947, 0.7117], ["O", 0.967, 0.7372, 0.8893], ["Al", 0.2027, 0.65, 0.1491], ["Al", 0.8433, 0.4704, 0.3739], ["O", 0.6564, 0.3382, 0.971], ["Al", 0.0748, 0.0888, 0.3234], ["O", 0.7753, 0.7949, 0.2862], ["Al", 0.1393, 0.4378, 0.9901], ["Al", 0.4701, 0.2996, 0.2491], ["O", 0.3833, 0.9192, 0.7263], ["O", 0.3386, 0.3448, 0.1777], ["Al", 0.4417, 0.1907, 0.5162], ["O", 0.4307, 0.2954, 0.3947], ["Ta", 0.0758, 0.6151, 0.4514], ["O", 0.4772, 0.5226, 0.0038], ["O", 0.1094, 0.5156, 0.8532], ["O", 0.3556, 0.2992, 0.5875], ["Al", 0.538, 0.6649, 0.0046], ["O", 0.9428, 0.8762, 0.6907], ["Ta", 0.699, 0.824, 0.1538], ["O", 0.4335, 0.3177, 0.8492], ["Al", 0.2385, 0.974, 0.7412], ["O", 0.3761, 0.5311, 0.7094], ["Al", 0.6746, 0.31, 0.5399], ["Al", 0.313, 0.0476, 0.2128], ["O", 0.4375, 0.1293, 0.246], ["O", 0.2411, 0.1313, 0.7517], ["O", 0.4704, 0.1443, 0.6818], ["O", 0.5215, 0.0118, 0.8746], ["Al", 0.5758, 0.0747, 0.2154], ["Al", 0.5849, 0.5833, 0.2776], ["O", 0.0278, 0.7168, 0.5609], ["O", 0.1978, 0.3457, 0.3926], ["O", 0.9772, 0.4467, 0.454], ["O", 0.5524, 0.9193, 0.1776], ["O", 0.0441, 0.2698, 0.61], ["Al", 0.0583, 0.3205, 0.4646], ["Ta", 0.4796, 0.9593, 0.0206], ["O", 0.596, 0.1783, 0.5047], ["O", 0.6337, 0.6882, 0.8908], ["O", 0.752, 0.3388, 0.4039], ["Ta", 0.944, 0.2433, 0.9353], ["O", 0.3395, 0.6276, 0.2277], ["O", 0.7845, 0.2396, 0.6086], ["Al", 0.6426, 0.6281, 0.7504], ["Al", 0.1265, 0.2362, 0.7531], ["Al", 0.77, 0.4236, 0.8938], ["O", 0.5673, 0.9359, 0.5466], ["O", 0.7594, 0.9766, 0.1364], ["O", 0.782, 0.7796, 0.0261], ["O", 0.7716, 0.7142, 0.7327], ["O", 0.6123, 0.2536, 0.2059], ["O", 0.382, 0.5308, 0.4693], ["Al", 0.5472, 0.7729, 0.509], ["Al", 0.7822, 0.696, 0.3976], ["O", 0.6405, 0.4815, 0.8084], ["Al", 0.6656, 0.0415, 0.4802], ["Ta", 0.2155, 0.5291, 0.7147], ["O", 0.9761, 0.009, 0.2452], ["O", 0.8735, 0.3634, 0.014], ["O", 0.2476, 0.5196, 0.0621], ["Ta", 0.7941, 0.8678, 0.6393], ["O", 0.5252, 0.6844, 0.3766], ["O", 0.1891, 0.9026, 0.6126], ["O", 0.8144, 0.1386, 0.9778], ["O", 0.9137, 0.6276, 0.388], ["O", 0.0252, 0.5356, 0.0451], ["O", 0.5075, 0.4613, 0.2321], ["O", 0.5869, 0.0982, 0.0623], ["O", 0.8394, 0.5613, 0.8983], ["Al", 0.5336, 0.4104, 0.902], ["Al", 0.989, 0.5905, 0.9107], ["Al", 0.7248, 0.2263, 0.3069], ["Al", 0.209, 0.2975, 0.2428], ["O", 0.1004, 0.5978, 0.2611], ["O", 0.7164, 0.5628, 0.3528], ["O", 0.6855, 0.9386, 0.7386], ["O", 0.161, 0.5086, 0.5605], ["O", 0.1333, 0.0145, 0.4353], ["O", 0.3914, 0.7996, 0.4853], ["O", 0.6772, 0.0777, 0.3317], ["Al", 0.0778, 0.8316, 0.9514], ["Al", 0.9066, 0.2496, 0.6834], ["O", 0.8948, 0.4263, 0.2371], ["O", 0.3361, 0.01, 0.0647], ["Al", 0.3834, 0.4957, 0.1371], ["Ta", 0.2741, 0.9314, 0.4614], ["Al", 0.3543, 0.2576, 0.7385], ["Al", 0.3611, 0.671, 0.3858], ["O", 0.7967, 0.9904, 0.5304], ["Ta", 0.9077, 0.0366, 0.1037], ["O", 0.0033, 0.1794, 0.0871], ["O", 0.4655, 0.8002, 0.999]]}, "structure_after_r2scan": {"lattice_angstrom": [[11.532, 0.007, -0.062], [0.007, 11.215, 0.113], [-0.062, 0.113, 11.759]], "sites_fractional": [["O", 0.9969, 0.9486, 0.9945], ["Al", 0.0126, 0.5155, 0.1907], ["O", 0.208, 0.3397, 0.744], ["O", 0.1627, 0.7696, 0.0578], ["Al", 0.9418, 0.2949, 0.1762], ["O", 0.9951, 0.2257, 0.3308], ["Al", 0.7091, 0.2035, 0.0467], ["O", 0.8075, 0.2097, 0.1778], ["O", 0.1504, 0.8844, 0.8193], ["Al", 0.474, 0.5254, 0.5953], ["O", 0.8791, 0.341, 0.8093], ["O", 0.0028, 0.1667, 0.783], ["O", 0.5791, 0.4207, 0.5709], ["O", 0.291, 0.9188, 0.2971], ["O", 0.6029, 0.6718, 0.1503], ["O", 0.2074, 0.7138, 0.4213], ["O", 0.1908, 0.1422, 0.2376], ["O", 0.1178, 0.3031, 0.953], ["Al", 0.3157, 0.3871, 0.4677], ["Al", 0.0831, 0.807, 0.6795], ["O", 0.3604, 0.056, 0.4919], ["O", 0.5499, 0.6603, 0.6337], ["O", 0.162, 0.6763, 0.7204], ["O", 0.7225, 0.7635, 0.519], ["O", 0.0897, 0.3747, 0.1675], ["Al", 0.8006, 0.7155, 0.895], ["Ta", 0.5286, 0.9935, 0.7172], ["O", 0.9678, 0.7411, 0.8892], ["Al", 0.2077, 0.6626, 0.1544], ["Al", 0.8421, 0.4708, 0.3692], ["O", 0.6642, 0.3342, 0.9715], ["Al", 0.0668, 0.0833, 0.3151], ["O", 0.7654, 0.806, 0.2916], ["Al", 0.1421, 0.4465, 0.0071], ["Al", 0.4628, 0.2996, 0.2598], ["O", 0.3967, 0.9033, 0.7272], ["O", 0.3334, 0.3478, 0.1839], ["Al", 0.4392, 0.1897, 0.5194], ["O", 0.4181, 0.2946, 0.4002], ["Ta", 0.0741, 0.6193, 0.4508], ["O", 0.4802, 0.5176, 0.0077], ["O", 0.113, 0.5131, 0.8623], ["O", 0.3479, 0.2979, 0.5902], ["Al", 0.5414, 0.6634, 0.0072], ["O", 0.9453, 0.8824, 0.6904], ["Ta", 0.6973, 0.8255, 0.1543], ["O", 0.4335, 0.3142, 0.8488], ["Al", 0.2526, 0.9571, 0.7352], ["O", 0.3692, 0.5252, 0.7079], ["Al", 0.6737, 0.3102, 0.5363], ["Al", 0.3076, 0.0447, 0.2107], ["O", 0.4303, 0.1272, 0.247], ["O", 0.2498, 0.1171, 0.7368], ["O", 0.4735, 0.1449, 0.6791], ["O", 0.5206, 0.0195, 0.8751], ["Al", 0.5723, 0.0842, 0.2171], ["Al", 0.5831, 0.5867, 0.2834], ["O", 0.0208, 0.7193, 0.5577], ["O", 0.1884, 0.3434, 0.3906], ["O", 0.9741, 0.4468, 0.4495], ["O", 0.5522, 0.9235, 0.1755], ["O", 0.0352, 0.2535, 0.5914], ["Al", 0.0464, 0.3116, 0.4496], ["Ta", 0.4785, 0.968, 0.0222], ["O", 0.5942, 0.1771, 0.5005], ["O", 0.6345, 0.6886, 0.8933], ["O", 0.7571, 0.3338, 0.404], ["Ta", 0.969, 0.2427, 0.9333], ["O", 0.3416, 0.636, 0.2348], ["O", 0.7784, 0.2494, 0.6218], ["Al", 0.6424, 0.6284, 0.7548], ["Al", 0.1303, 0.2115, 0.7094], ["Al", 0.7754, 0.4192, 0.895], ["O", 0.5713, 0.9324, 0.5516], ["O", 0.759, 0.979, 0.1233], ["O", 0.7854, 0.7706, 0.0348], ["O", 0.7715, 0.7163, 0.7387], ["O", 0.6026, 0.2523, 0.2239], ["O", 0.3764, 0.5327, 0.4726], ["Al", 0.5475, 0.7725, 0.5139], ["Al", 0.7831, 0.7014, 0.3992], ["O", 0.6417, 0.4775, 0.8104], ["Al", 0.6636, 0.0384, 0.4767], ["Ta", 0.2091, 0.5202, 0.7168], ["O", 0.9766, 0.9916, 0.2379], ["O", 0.8889, 0.3588, 0.0172], ["O", 0.2519, 0.5327, 0.0691], ["Ta", 0.7961, 0.8696, 0.6406], ["O", 0.5268, 0.6874, 0.3821], ["O", 0.1922, 0.8967, 0.6099], ["O", 0.8274, 0.1357, 0.9693], ["O", 0.9162, 0.636, 0.3794], ["O", 0.0274, 0.5515, 0.0499], ["O", 0.5042, 0.4636, 0.2404], ["O", 0.5861, 0.1074, 0.0638], ["O", 0.8412, 0.5601, 0.9015], ["Al", 0.5361, 0.4053, 0.9053], ["Al", 0.9905, 0.5903, 0.9116], ["Al", 0.727, 0.2244, 0.3038], ["Al", 0.2022, 0.2989, 0.2432], ["O", 0.1055, 0.6059, 0.2634], ["O", 0.7166, 0.5651, 0.3554], ["O", 0.6928, 0.9452, 0.7418], ["O", 0.158, 0.5064, 0.5615], ["O", 0.1264, 0.0139, 0.4319], ["O", 0.3921, 0.7995, 0.4883], ["O", 0.6798, 0.0704, 0.3301], ["Al", 0.0846, 0.8329, 0.946], ["Al", 0.9063, 0.2521, 0.6867], ["O", 0.8893, 0.4372, 0.2315], ["O", 0.3332, 0.0136, 0.0644], ["Al", 0.3845, 0.4997, 0.1436], ["Ta", 0.2682, 0.9272, 0.4575], ["Al", 0.3542, 0.2541, 0.7392], ["Al", 0.361, 0.6752, 0.3886], ["O", 0.7971, 0.996, 0.5321], ["Ta", 0.9132, 0.029, 0.0963], ["O", 0.0052, 0.1751, 0.0919], ["O", 0.4716, 0.8042, 0.0012]]}, "run_times": ["r²SCAN and HSE06 on the channel in our DFT code, 2 runs (3 to 12 atoms): 22 to 28 s each on 16 vCPUs (AMD EPYC, Intel Xeon).", "melt and quench of the film with PET-MAD, 16 runs (136 atoms): 1,854 to 2,427 s each on 4 vCPUs (AMD EPYC).", "relaxation of the sheet on the film with PET-MAD and D3, 16 runs (172 atoms): 475 to 859 s each on 4 vCPUs (AMD EPYC).", "r²SCAN+rVV10 relaxation of the stack in our DFT code, 16 runs (172 atoms): 51 to 138 s each on 16 vCPUs (AMD EPYC, Intel Xeon).", "melt, quench and vibrations of the glass with PET-MAD, on its energy's gradient, 6 runs (119 atoms): 4,141 to 4,448 s each on 4 vCPUs (AMD EPYC).", "r²SCAN relaxation of the glass in our DFT code, 6 runs (119 atoms): 109 to 292 s each on 16 vCPUs (AMD EPYC).", "levels of the glass in our DFT code, once with HSE06 and twice with dielectric-dependent PBE0, 6 runs (119 atoms): 168 to 453 s each on 16 vCPUs (AMD EPYC, Intel Xeon)."]}